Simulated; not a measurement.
{"formula": "CaTiGe2O7", "space_group": "C2", "property": "quasiparticle band gap", "method": {"name": "G₀W₀ from r²SCAN with the DFT code's correction for the incomplete basis, without phonons or spin–orbit coupling, but for the values that name the coupling", "program": "The DFT code, with the basis correction from", "known_error": "In our tests on 28 compounds of Ti, V or Cr, G₀W₀ from r²SCAN with the basis correction and the self-energy's diagonal alone missed 9 measured band gaps by 0.3 eV on average (by 6% in the median) and by 0.9 at worst, and was too wide in 7 and too narrow in 2. It lay from 0.27 eV below to 2.61 eV above the 19 measured optical gaps, which excitons can lower, and differed from them by 32% in the median. Spin–orbit coupling was included in 24 of those tests."}, "notes": ["For the gap with spin–orbit coupling, each band edge is moved as the coupling moves it in r²SCAN.", "Excitons absorb light below this gap: by some tens of meV in a covalent semiconductor, by up to several tenths of an eV in an oxide, and by 1 to 4 eV where molecular ions or separate groups, such as NO₂⁻ or VO₄³⁻, hold them.", "Coordinates of k are in the reciprocal axes of the conventional cell."], "structure": {"cell": {"a": 6.869, "b": 8.44, "c": 4.776, "beta": 100.44}, "sites": [["Ca", "2a", 0, 0, 0], ["Ti", "2a", 0, 0.5968, 0], ["Ge", "4c", 0.2222, 0.2732, 0.4259], ["O", "2b", 0, 0.1869, 0.5], ["O", "4c", 0.1097, 0.7848, 0.2598], ["O", "4c", 0.1705, 0.4493, 0.2317], ["O", "4c", 0.2182, 0.6253, 0.8014]], "relaxed_in": "r²SCAN", "starting_structure": "a calculated one from the Alexandria database"}, "values": {"band_gap_eV": 5.49, "gap_type": "indirect, but nearly direct", "valence_top_at": "Γ", "conduction_bottom_at": "near k = (0.46, 0, −0.56)", "least_direct_gap_eV": 5.51, "least_direct_gap_at": "Γ", "numerical_error_eV": 0.25, "quasiparticle_weight_at_valence_top": 0.76, "quasiparticle_weight_at_conduction_bottom": 0.74, "gap_between_the_same_states_in_r²SCAN_eV": 3.61, "gap_between_the_same_states_with_bare_exchange_eV": 16.8, "band_gap_with_spin_orbit_eV": 5.47, "least_direct_gap_with_spin_orbit_eV": 5.51}, "ground_state": {"method": "r²SCAN", "program": "dft", "energy_above_hull_meV_per_atom": 29, "band_gap_eV": 3.61, "magnetic_order": "none"}, "notes_on_the_results": {"notes": ["Other k-points, in another valley or along a flat band, lie so near an edge in energy that whether the gap is direct is too close to tell. Taken at face value, the valence band is 0.05 eV lower at the zone-boundary point k = (0, 0, 0.5) than at Γ, and the conduction band is 0.03 eV higher at Γ than at a point near k = (0.46, 0, −0.56).", "On 36 k-points, with the screening and the empty bands cut off at 100 eV, G₀W₀'s gap is an unconverged 5.58 eV between the final edge states. Extrapolating the mesh, from 16 and 36 points, changes that by +0.01 eV. The DFT code's own correction for the incomplete basis, taken from two further runs on that finer mesh, one without it and one with it and with the program's own choice of bands and screening cutoff, changes it by −0.10 eV. An edge lies between the mesh's points, where the correction is interpolated. The numerical error is about ±0.25 eV, mostly from the basis. The basis's share of that error isn't measured for this crystal, but is taken as 40% of the correction, and at least 0.25 eV.", "The compact d levels of Ti converge very slowly with the basis in GW, so where they form a band edge, the gap rests on the DFT code's correction for that basis, and may be off by a few tenths of an eV. Its accuracy isn't established for Ti, where the error may be larger.", "Spin–orbit coupling changes r²SCAN's gap by under 0.02 eV.", "As is usual, this G₀W₀ takes only the self-energy's diagonal, and linearises the quasiparticle equation. The weights Z are from the runs without the basis correction.", "The DFT code gives the quasiparticle levels and their correction for the basis, and our own scripts extrapolate them in k-points and interpolate them onto a denser mesh of k-points."]}, "run_times": {"this_property": ["G₀W₀@r²SCAN quasiparticle energies with their ground state, 2 runs (11 atoms, 355 bands, 100 eV screening cutoff): 1.9 min (16 k-points) and 2.0 min (36 k-points) on 4 vCPUs (Intel Xeon).", "r²SCAN single point with band energies, 2 runs (11 atoms, 75 k-points): 13 s (bands at 15 k-points) and 32 s (bands at 2 k-points) on 4 vCPUs (Intel Xeon).", "G₀W₀@r²SCAN quasiparticle energies without the basis correction, with their ground state (11 atoms, 36 k-points, 355 bands, 100 eV screening cutoff): 81 s on 4 vCPUs (Intel Xeon).", "G₀W₀@r²SCAN quasiparticle energies with the basis correction, with their ground state (11 atoms, 36 k-points, 248 bands, 101 eV screening cutoff): 82 s on 4 vCPUs (Intel Xeon).", "r²SCAN+SOC single point with band energies (11 atoms, 75 k-points, with a search for the band edges over many further k-points): 6 s on 16 vCPUs (AMD EPYC).", "Together these used 31 vCPU-minutes."]}}